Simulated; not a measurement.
{"formula": "Sr(BF4)(PF6)", "space_group": "P-62m", "property": "band gap under pressure", "method": {"name": "r²SCAN, from cells of slightly less and more volume with the shape and atoms relaxed, at 0 K", "program": "dft", "known_error": "In our tests of r²SCAN on nine mostly stiff crystals without moments, the gap's dE/d ln V was on average 1.0 eV from the measured one and its dE/dP 7 meV per GPa, though a soft crystal's error per GPa can be many times that."}, "notes": ["The remaining notes are on the crystal's structure and ground state.", "The gap of a halide in r²SCAN is typically 25 to 35% too narrow, by our tests."], "caution": "Some of these results are doubtful; see the notes after them.", "structure": {"cell": {"a": 10.005, "c": 5.909}, "sites": [["Sr", "1a", 0, 0, 0], ["Sr", "2d", "1/3", "2/3", 0.5], ["B", "3g", 0.2485, 0, 0.5], ["P", "3f", 0.5589, 0, 0], ["F", "3f", 0.4006, 0, 0], ["F", "3f", 0.7199, 0, 0], ["F", "6i", 0.1685, 0, 0.3064], ["F", "6k", 0.1312, 0.3955, 0.5], ["F", "12l", 0.1329, 0.6268, 0.1942]], "relaxed_in": "r²SCAN", "starting_structure": "a guess, made by putting other elements into another crystal's structure, and relaxing or resizing it with learned potentials"}, "values": {"gap_slope_with_pressure_meV_per_GPa": 85.5, "gap_slope_with_log_volume_eV": -4.02, "least_direct_gap_slope_with_log_volume_eV": -4.02, "hydrostatic_bulk_modulus_GPa": 47.0}, "ground_state": {"method": "r²SCAN", "program": "dft", "energy_above_hull_meV_per_atom": 0, "band_gap_eV": 8.64, "magnetic_order": "none"}, "notes_on_the_results": {"notes": ["With 2% less and more volume (steps of 0.02 in ln V), and the shape and atoms relaxed, the pressure changes by +1.00 and −0.88 GPa, which is a bulk modulus of 47.0 GPa. Each 1% of volume changes a by 0.39% and c by 0.22%.", "The r²SCAN gap changes by +80 meV when squeezed and by −80 meV when stretched, so dE/d ln V is −4.02 eV and dE/dP is 85.5 meV per GPa.", "The gap stays direct, so the least direct gap has nearly the same slope.", "Its elastic constants didn't settle whether the structure is mechanically stable, and these results are for it with its symmetry kept."]}, "run_times": {"this_property": ["r²SCAN relaxation in a fixed cell, 5 runs (39 atoms, 112 k-points): from 19 s (1 step) to 49 s (5 steps) on 16 vCPUs (AMD EPYC), summing to 3.1 min.", "r²SCAN single point with band energies, 3 runs (39 atoms, 36 k-points, bands at 27 k-points): 17 to 24 s each on 16 vCPUs (AMD EPYC), summing to 63 s.", "Together these used 66 vCPU-minutes."]}}